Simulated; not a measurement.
{"formula": "CsNaCeSe3", "space_group": "P2_1/m", "property": "band gap", "method": {"name": "HSE06, without phonons or spin–orbit coupling, but for the values that name the coupling", "program": "dft", "known_error": "In our three tests on gaps that end in an empty f level, HSE06 without spin–orbit coupling lay 0 to 1.1 eV above the measured optical gap."}, "notes": ["The change that spin–orbit coupling makes to the gap is from HSE06 made self-consistent with it.", "Coordinates of k are in the reciprocal axes of the conventional cell.", "The remaining notes are on the crystal's structure and ground state.", "r²SCAN leaves the 4f electron of trivalent Ce at the Fermi level, which can make an insulator a metal. A partly filled 4f shell has several states in r²SCAN, and a calculation can end in one that is up to 0.1 eV per atom above the lowest."], "caution": "The crystal's structure or ground state is in some doubt; see the notes after the results.", "values": {"band_gap_eV": 1.87, "gap_type": "indirect", "valence_top_at": "Γ", "conduction_bottom_at": "zone-boundary point k = (0.5, 0.5, −0.5)", "least_direct_gap_eV": 2.0, "least_direct_gap_at": "Γ", "band_gap_with_spin_orbit_eV": 1.71, "conduction_bottom_with_spin_orbit_at": "near k = (0.33, 0.46, −0.5)", "least_direct_gap_with_spin_orbit_eV": 1.79}, "structure": {"cell": {"a": 9.177, "b": 4.436, "c": 10.295, "beta": 107.66}, "sites": [["Cs", "2e", 0.2362, 0.25, 0.269], ["Na", "2e", 0.0709, 0.25, 0.6027], ["Ce", "2e", 0.6825, 0.25, 0.1444], ["Se", "2e", 0.1277, 0.25, 0.8835], ["Se", "2e", 0.5251, 0.25, 0.857], ["Se", "2e", 0.7609, 0.25, 0.4284]], "relaxed_in": "r²SCAN+rVV10", "starting_structure": "a calculated one from the Alexandria database"}, "ground_state": {"method": "r²SCAN+rVV10", "program": "dft", "energy_above_hull_meV_per_atom": 90, "band_gap_eV": 1.09, "magnetic_order": "none"}, "notes_on_the_results": {"notes": ["The remaining notes are on the crystal's structure and ground state.", "Its Ce comes out tetravalent, with no moment, which is doubtful in a compound without N, O, F or Cl: in our tests Ce was trivalent in all 30 such compounds that had a gap and a measured structure, though most of their formulas ask for that. So the real crystal, if it exists, may have moments on Ce, and then a narrower gap or none, whatever the method's usual error."]}, "run_times": {"this_property": ["HSE06 single point with band energies (12 atoms, 48 k-points, bands at 4 k-points): 3.2 min on 32 vCPUs (Intel Xeon).", "HSE06 single point with band energies (12 atoms, 12 k-points, bands at 6 k-points): 2.0 min on 16 vCPUs (Intel Xeon).", "r²SCAN+SOC single point with band energies (12 atoms, 18 k-points, with a search for the band edges over many further k-points): 22 s on 16 vCPUs (Intel Xeon).", "HSE06+SOC single point with band energies (12 atoms, 12 k-points, bands at 2 k-points): 5.5 min on 32 vCPUs (Intel Xeon).", "r²SCAN single point, 2 runs (12 atoms): 16 s (30 k-points) and 36 s (100 k-points) on 4 vCPUs (Intel Xeon).", "r²SCAN single point with band energies (12 atoms, 30 k-points, bands at 68 k-points): 27 s on 16 vCPUs (Intel Xeon).", "r²SCAN single point with band energies (12 atoms, 30 k-points, bands at 5 k-points): 19 s on 4 vCPUs (Intel Xeon).", "Together these used 5.4 vCPU-hours."]}}